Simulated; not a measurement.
{"formula": "LiTaO2", "space_group": "P6_3/mmc", "property": "point defect", "of": {"defect": "O vacancy"}, "method": {"name": "DD-RSH-CAM supercell at one k-point, with the atoms held where r²SCAN left them after a search in PBEsol, and corrected for its size", "program": "VASP 6.6.1, with our DFT code for the band gap and the permittivities, and pydefect 0.10.1 for the correction", "known_error": "Seven anion vacancies' levels were 0.2 eV from measured ones on average."}, "notes": ["Charges from +2 to −2 were calculated, in a supercell of 96 atoms whose images lie 10.0 Å apart. There, at one mean-value k-point, away from Γ, VASP relaxed ten defect structures with PBEsol, and then, with r²SCAN, the best at each charge that the defect held. A relaxation stops, often at its first step in the second functional, once it is predicted to gain under 4 meV more in the first or 8 meV in the second, and that gain is counted. One that runs out of steps may have up to 50 meV left. The size correction (after Kumagai and Oba) uses a static permittivity of 8.7 to 16.7 by axis.", "The remaining notes are on the crystal's structure and ground state.", "The gap in r²SCAN is typically 20 to 30% too narrow, by our tests.", "With spin–orbit coupling a gap in r²SCAN is usually too narrow, so it needn't be nearer the real one than the gap without."], "caution": "Some of these results are doubtful; see the notes after them.", "values": {"host_band_gap_eV": 2.96, "stable_charges": [0, -1, -2], "transition_levels": [{"charges": "0/-1", "above_valence_band_eV": 2.18, "below_conduction_band_eV": 0.78}, {"charges": "-1/-2", "above_valence_band_eV": 2.67, "below_conduction_band_eV": 0.28}]}, "structure": {"cell": {"a": 2.891, "c": 10.48}, "sites": [["Li", "2a", 0, 0, 0], ["Ta", "2c", "1/3", "2/3", 0.25], ["O", "4f", "1/3", "2/3", 0.6227]], "relaxed_in": "r²SCAN", "starting_structure": "a calculated one from the Alexandria database"}, "ground_state": {"method": "r²SCAN", "program": "our DFT code", "energy_above_hull_meV_per_atom": 0, "magnetic_order": "none"}, "notes_on_the_results": {"notes": ["VASP then ran DD-RSH-CAM on three of the defect's structures and on the perfect cell, with the atoms held. Those are the states that were stable in r²SCAN or might become so, and the hybrid hasn't tested any other charge. The valence-band top is the perfect cell's highest level, moved by r²SCAN's step from its k-point to the true top, and the gap of 3.0 eV is DD-RSH-CAM's by our DFT code. These values leave out spin–orbit coupling, which narrows the ground state's gap by 0.22 eV. DD-RSH-CAM's share of exact exchange falls from 100% at short range to 14% at long range, which is the inverse of the crystal's electronic permittivity, and is half way between at 0.3 Å. Where a band edge is made of d levels whose shell isn't full, DD-RSH-CAM's gap can be far too wide: by 1 to 3 eV in the monoxides from MnO to NiO (Liu et al., 2020, J. Phys.: Condens. Matter 32, 015502). In our tests it is 0.7 eV too wide in TiO₂, whose shell is empty, and in LiCoO₂, whose cobalt has no moment, it is 6.5 eV where HSE06 gives 4.2.", "As the Fermi level rises through the gap, the defect's charge goes from 0 to −1, then −2. (0/−1) lies 2.18 eV above the valence-band top and 0.78 eV below the conduction-band bottom. (−1/−2) lies 2.67 eV above the valence-band top and 0.28 eV below the conduction-band bottom. No positive state was found to be stable in the gap.", "Counting from the valence-band top, the study from r²SCAN's energies, in HSE06's gap of 2.7 eV, has (0/−1) at 1.98 eV; (−1/−2) at 2.46 eV. That puts (0/−1) 0.71 eV and (−1/−2) 0.24 eV below HSE06's conduction-band bottom.", "At a charge of 0, its 3 nearest Li (at first 2.11 Å away) move about 0.05 Å outwards, and its 3 nearest Ta (at first 2.14 Å away) move by under 0.05 Å on average. At a charge of −1, with one unpaired electron and 43% of the atoms' spin on one Ta, its 3 nearest Li (at first 2.11 Å away) move by under 0.05 Å on average, and its 3 nearest Ta (at first 2.14 Å away) move by under 0.05 Å on average. At a charge of −2, its 3 nearest Li (at first 2.11 Å away) move by under 0.05 Å on average, and its 3 nearest Ta (at first 2.14 Å away) move by under 0.05 Å on average.", "That near the conduction-band bottom, and at so high a charge, (−1/−2) may not lie in the gap at all, given the error of the correction for the cell's size."]}, "run_times": {"this_property": ["Our DFT code, r²SCAN DFPT permittivity and Born charges with their ground state (8 atoms, 243 k-points, further k-points of its own for the field's response): 13 s on 4 vCPUs (AMD EPYC).", "Our DFT code, RPA@r²SCAN dielectric matrix at one q-point with its ground state (8 atoms, 9 k-points, 681 empty bands, 150 eV screening cutoff): 6 s on 4 vCPUs (AMD EPYC).", "Our DFT code, DD-RSH-CAM single point (8 atoms, 192 k-points): 13 s on 16 vCPUs (AMD EPYC).", "Our DFT code, DD-RSH-CAM's screened stand-in single point with band energies (8 atoms, 192 k-points, bands at 3 k-points): 29 s on 16 vCPUs (AMD EPYC).", "Our DFT code, r²SCAN single point (8 atoms, 192 k-points): 3 s on 4 vCPUs (Intel Xeon 6975P-C).", "Our DFT code, HSE06 single point with band energies (8 atoms, 192 k-points, bands at 3 k-points): 24 s on 16 vCPUs (AMD EPYC).", "Our DFT code, r²SCAN single point with band energies (8 atoms, 300 k-points, bands at 4 k-points): 6 s on 4 vCPUs (AMD EPYC).", "Our DFT code, r²SCAN DFPT Γ-point phonons, permittivity and Born charges with their ground state (8 atoms, 243 k-points, further k-points of its own for the field's response): 12 s on 16 vCPUs (AMD EPYC).", "pydefect, finite-size charge corrections, 12 runs: 2 s each on 4 vCPUs, summing to 24 s.", "Its runs, timed or not, include those on the perfect crystal, and the semilocal search for the defect's structures."]}}